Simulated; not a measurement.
{"formula": "Sr4Al6O12Te", "space_group": "I-43m", "property": "orbital make-up of the electronic states", "method": {"name": "r²SCAN, with Löwdin's projections of the states", "program": "our DFT code", "known_error": "In our tests on 61 crystals, our DFT code and VASP agreed within 0.05 eV on a centre and 1 point on a share nine times in ten, but another choice of orbitals often changes a share by 10 to 60% of itself, and typically moves a centre by 0.1 eV, or by 0.3 for an early metal's d and 0.7 for a metal's p."}, "notes": ["Our DFT code projects the states on free atoms' orbitals, made orthogonal by Löwdin's method, and our own script averages over energy, so counts and shares are approximate.", "A shell's centre is the mean energy of the middle 80% of its filled states, over all its element's atoms, and its marks are the means around their 10% and 90% points. Its count includes its share of the bonds, so a formally empty shell has one too.", "What a shell has below the lowest energy that is counted, as in the 2s bands of N, O and F, is left out, so its count can be short.", "Energies are from the valence-band top, and states are counted down to −12 eV, or −17 for Te 5s. A shell may have gaps between its marks, so its centre is a mean and needn't be a level. Weight in a distant band can pull a mark far out, and the centre too.", "The shares of the highest filled and the lowest empty state are means over any states that are degenerate with them. Those within 0.3 eV can differ, since a flatter band nearby can outweigh that state.", "The empty d shell of Sr is projected on for the shares, and not for the counts.", "The d shell of Sr is wide enough to take in part of the neighbours' states, so its weight in the filled states can be too high.", "These states are calculated without spin–orbit coupling, which would split Te 5p.", "The remaining notes are on the crystal's structure and ground state.", "The gap in r²SCAN is typically 20 to 30% too narrow, by our tests.", "With spin–orbit coupling a gap in r²SCAN is usually too narrow, so it needn't be nearer the real one than the gap without."], "caution": "Some of these results are doubtful; see the notes after them.", "values": {"filled_shells": {"Al 3p": {"electrons_per_atom": 0.7, "centre_eV": -4.02, "lower_mark_eV": -5.2, "upper_mark_eV": -2.5}, "O 2p": {"electrons_per_atom": 5.3, "centre_eV": -3.11, "lower_mark_eV": -5.4, "upper_mark_eV": -1.8}, "Te 5s": {"electrons_per_atom": 1.9, "centre_eV": -8.56, "lower_mark_eV": -8.6, "upper_mark_eV": -8.5}, "Te 5p": {"electrons_per_atom": 5.3, "centre_eV": -0.09, "lower_mark_eV": -0.2, "upper_mark_eV": 0.0}}, "shares_within_0.3_eV_of_the_valence_band_top_percent": {"Te 5p": 79, "Sr 4d": 12, "O 2p": 3, "Al 3p": 1, "the rest": 6}, "shares_within_0.3_eV_of_the_conduction_band_bottom_percent": {"Te 5s": 8, "Sr 4d": 2, "O 2p": 1, "Al 3p": 1, "Te 5p": 1, "the rest": 86}, "shares_of_the_highest_filled_state_percent": {"Te 5p": 86, "Sr 4d": 9, "O 2p": 2, "Al 3p": 1, "the rest": 3}, "shares_of_the_lowest_empty_state_percent": {"Te 5s": 8, "Sr 4d": 2, "the rest": 90}}, "structure": {"cell": {"a": 9.393}, "sites": [["Sr", "8c", 0.2075, 0.2075, 0.2075], ["Al", "12d", 0.25, 0.5, 0], ["O", "24g", 0.1563, 0.1563, 0.465], ["Te", "2a", 0, 0, 0]], "relaxed_in": "r²SCAN", "starting_structure": "a calculated one from the Materials Project"}, "ground_state": {"method": "r²SCAN", "program": "our DFT code", "energy_above_hull_meV_per_atom": 0, "magnetic_order": "none"}, "notes_on_the_results": {"notes": ["The rest of the states lies in shells that aren't named, such as most elements' outer s, or in no orbital, as between the atoms. At the conduction-band bottom it is so large that the named shells are a poor description. Most metals' empty p shells aren't projected on, so their neighbours' counts and shares take in part of that weight."]}, "run_times": {"this_property": ["Our DFT code, r²SCAN single point with density of states, 2 runs (23 atoms, 4×4×4 k-mesh, 9×9×9 k-mesh for the density of states): 17 to 18 s each on 16 vCPUs (AMD EPYC).", "Of these, the runs added for the analysis of the shells used 4.5 vCPU-minutes.", "Of these, the runs added for the analysis of the band edges used 4.8 vCPU-minutes."]}}